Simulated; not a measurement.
{"formula": "Ca8Sb5Br", "space_group": "I-4", "property": "electric field gradients and quadrupole couplings", "method": {"name": "r²SCAN+rVV10", "program": "dft", "known_error": "In our tests on 74 crystals, 83 quadrupole couplings of various elements lay typically 10% from the measured ones, and within 25% four times in five, though small ones can be far off."}, "notes": ["The gradients are for atoms at rest. Vzz is the tensor's principal value of largest size. A coupling is the size of eQVzz/h, for the isotope's tabulated quadrupole moment Q (Stone, IAEA, INDC(NDS)-0833, 2021). A site's number counts its element's sites in the structure's order.", "Spin–orbit coupling is left out, which can move the gradients at and beside Sb. In our tests it moved some heavy elements' by next to nothing, and Bi's in Bi₂Se₃ by over half.", "The remaining notes are on the crystal's structure and ground state.", "The gap in r²SCAN+rVV10 is typically 20 to 30% too narrow, by our tests.", "With spin–orbit coupling a gap in r²SCAN+rVV10 is usually too narrow, so it needn't be nearer the real one than the gap without."], "structure": {"cell": {"a": 9.392, "c": 9.484}, "sites": [["Ca", "8g", 0.0717, 0.1714, 0.2979], ["Ca", "8g", 0.0779, 0.3167, 0.931], ["Sb", "2a", 0, 0, 0], ["Sb", "8g", 0.1313, 0.2497, 0.6158], ["Br", "2c", 0, 0.5, 0.25]], "relaxed_in": "r²SCAN+rVV10", "starting_structure": "a guess, made by putting other elements into another crystal's structure, and relaxing or resizing it with learned potentials"}, "values": {"sites": {"Ca1": {"Vzz_1e21_V_per_m2": 2.76, "asymmetry": 0.33, "isotope": "43Ca", "quadrupole_coupling_size_MHz": 2.72, "highest_NQR_line_MHz": 0.577}, "Ca2": {"Vzz_1e21_V_per_m2": 2.09, "asymmetry": 0.2, "isotope": "43Ca", "quadrupole_coupling_size_MHz": 2.06, "highest_NQR_line_MHz": 0.44}, "Sb1": {"Vzz_1e21_V_per_m2": 6.13, "asymmetry": 0.0, "isotope": "121Sb", "quadrupole_coupling_size_MHz": 80.4, "highest_NQR_line_MHz": 24.1}, "Sb2": {"Vzz_1e21_V_per_m2": 6.02, "asymmetry": 0.79, "isotope": "121Sb", "quadrupole_coupling_size_MHz": 79.1, "highest_NQR_line_MHz": 21.7}, "Br": {"Vzz_1e21_V_per_m2": -1.14, "asymmetry": 0.0, "Vzz_axis": "along c", "isotope": "79Br", "quadrupole_coupling_size_MHz": 8.5, "highest_NQR_line_MHz": 4.25}}}, "ground_state": {"method": "r²SCAN+rVV10", "program": "dft", "energy_above_hull_meV_per_atom": 6, "magnetic_order": "none"}, "notes_on_the_results": {"notes": ["By Löwdin's projections, Br's p orbital along the axis of Vzz holds 1.83 electrons, and the two across it 1.82 each on average. These counts move charge from anions to cations, so they compare only between sites with like neighbours, and to about 0.03 electron. In our tests an imbalance of under 0.2 electron followed the gradient poorly."]}, "run_times": {"this_property": ["r²SCAN+rVV10 single point with electric field gradients (14 atoms, 96 k-points): 36 s on 4 vCPUs (Intel Xeon).", "r²SCAN+rVV10 single point (14 atoms, 96 k-points): 53 s on 4 vCPUs (Intel Xeon).", "Together these used 5.9 vCPU-minutes."]}}